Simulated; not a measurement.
{"material": "P6₃/mmc Ti(10-10) on Pnma GeSe(100)", "family": "metals on semiconductors and insulators", "design": {"substrate": "GeSe", "film": "Ti", "fit": 1}, "method": "One abrupt interface between two stoichiometric slabs in vacuum, at 0 K, with the film strained to the substrate. Indices are on the axes of each space group's standard setting. Each crystal was relaxed beforehand in r²SCAN+rVV10 in VASP. The learned potential PET-MAD ranked its faces and endings, and with D3 chose the arrangement, and but for magnetic metals and some other magnets set the film's thinning and inner displacements and each slab's far face, which DFT holds as they are. r²SCAN+rVV10 in our DFT code (PAW, 480 eV, dipole correction) relaxed up to 6 Å on each side of the interface, and the same atoms of each slab alone, for up to three pairs of endings. The values are those of the pair with the highest work of separation less the cost of its two cuts, which is the potential's less what the bare slabs gain in DFT. Band edges are those of the unstrained bulk crystals in HSE06, plus any spin–orbit shift from r²SCAN in VASP, lined up by the atoms' potentials in each slab's middle, and followed to the interface along any field there.", "check_against_measurements": {"summary": "The barriers were compared with published measurements on 249 pairs, whatever face was measured and with a pair's two barriers related by its measured gap, and were 0.45 eV off for electrons and 0.53 for holes (root mean square), with the largest misses on wide gaps. Their differences between two substrates under one metal beat predicting none, though for electrons only narrowly without the gaps of over 5 eV, but those between two metals on one substrate didn't: they were 0.44 eV off against 0.38, though 70% of those measured at 0.2 eV or more had the right sign. The works were compared with those of 62 pairs, mostly from liquid drops on ceramics or glass and then raised by 28% (the median by which the solid metals' calculated surface energies exceed their liquids' measured surface tensions), and were 0.76 J/m² too high on average, most of all on nitrides, SiC and diamond, and their differences were worse than predicting none (1.04 against 0.54 J/m²). The dipole is unchecked. Where two metals' barriers were calculated to differ by 0.65 eV or more, the measured difference was typically a third of that, so a ranking of metals is the calculation's, and may not hold in real contacts. The 25 electron barriers that were calculated at 0.6 eV or less, with 1.5 eV or more for holes, were 0.5 eV too low on average. About a fifth of the library was added after this comparison: most of its magnets, ordered alloys and semimetals, every crystal of over 24 atoms, and those with Pr, Nd or a noble gas. Eleven electron barriers with those metals, seven of them Cr's, were then 0.77 eV off, or 0.43 without Cr on BN, which was 2.2 eV too low. Three more were stopped unfinished.", "properties": {"electron barrier": {"bar": "missed, with an error in a change of substrate of 0.63 eV, against a bar of 0.40 and 1.31 for predicting no change", "least_change_taken_as_resolved": "0.65 eV"}, "hole barrier": {"bar": "missed, with an error in a change of substrate of 0.80 eV, against a bar of 0.40 and 1.71 for predicting no change", "least_change_taken_as_resolved": "0.8 eV"}}, "failed": {"a barrier's change between two metals on one substrate": "an error of 0.44 eV, against a bar of 0.40 and 0.38 for predicting no change", "work of separation": "an error in a change of 1.04 J/m², against a bar of 0.45 and 0.54 for predicting no change"}}, "known_limit": "Against measurements of liquid metals on crystals with a gap, this method's works of separation did worse than predicting no change. They are those of ideal, clean faces, and can be many times the measured ones, above all on diamond, SiC and nitrides.", "warnings": ["Nothing tests how far the two crystals would react in time, or whether this interface could be grown. Other faces, endings or oxygen contents can give very different values."], "caution": "Some of these results are doubtful; see the notes after them.", "substrate": {"formula": "GeSe", "space_group": "Pnma", "lattice_lengths_A": [10.904, 3.785, 4.571], "face": "(100)", "cells_in_the_ending": 1, "outer_planes_before_relaxing": "GeSe, GeSe at 2.6 Å", "on_the_relaxed_bare_face": "each element's outermost atom lies at a depth of 0.0 Å for Ge and 0.2 Å for Se", "hse06_gap_eV": 1.33, "r2scan_rvv10_gap_without_spin_orbit_coupling_eV": 1.04, "spin_orbit_coupling_included": true, "bare_ionisation_energy_eV": 4.96, "bare_electron_affinity_eV": 3.63}, "film": {"formula": "Ti", "space_group": "P6_3/mmc", "lattice_lengths_A": [2.93, 2.93, 4.638], "face": "(10-10)", "cells_in_the_ending": 1, "outer_planes_before_relaxing": "Ti, Ti at 0.8 Å, Ti at 2.5 Å", "note": "The lattice lengths are the unstrained crystal's, and the bare levels the strained film's.", "bare_work_function_eV": 3.77}, "fit": "4 cells of Ti(10-10) on 3 of GeSe(100), with [0001] along [001], in 51.9 Å² and 100 atoms; the film is strained by −1.4% and −3.1% in the plane and +2.7% along its normal", "values": {"electron_barrier_eV": 0.76, "hole_barrier_eV": 0.57, "work_of_separation_J_per_m2": 2.83, "shortest_distance_across_A": 2.47, "interface_dipole_eV": -0.62}, "standard_errors": {}, "definitions": {"electron_barrier_eV": "The substrate's conduction edge less the Fermi level.", "hole_barrier_eV": "The Fermi level less the substrate's valence edge.", "work_of_separation_J_per_m2": "The energy to part the interface into two relaxed slabs, with the film still strained.", "shortest_distance_across_A": "The shortest distance between an atom of the substrate and one of the film.", "interface_dipole_eV": "How far joining raises the film's levels against the substrate's, from where a common vacuum level puts them."}, "search": ["the learned potential PET-MAD, with D3's dispersion, relaxed 32 placings, and has a work of separation of 2.85 J/m² for this one", "GeSe ends, before relaxing and in one cell of its face, in GeSe, GeSe at 2.6 Å", "Ti ends, before relaxing and in one cell of its face, in Ti, Ti at 0.8 Å, Ti at 2.5 Å"], "other_endings": [], "bonding": "shortest distance across 2.47 Å (Ti–Ge, the film's atom first); contacts within 1.17 times their covalent radii and 0.7 Å of both atoms' shortest: Ti–Ge 27.0 per nm² at 2.47–3.14 Å, Ti–Se 9.6 per nm² at 2.52–2.77 Å", "structure": {"cell_A": [[0.0, 4.571, 0.0], [-11.356, 0.0, 0.0], [0.0, 0.0, 51.2]], "symbols": "Ge Se Se Ge Ge Se Se Ge Ge Se Se Ge Ge Se Se Ge Ge Se Se Ge Ge Se Se Ge Ge Se Se Ge Ge Se Se Ge Ge Se Se Ge Ge Se Se Ge Ge Se Se Ge Ge Se Se Ge Ge Se Se Ge Ge Se Se Ge Ge Se Se Ge Ti Ti Ti Ti Ti Ti Ti Ti Ti Ti Ti Ti Ti Ti Ti Ti Ti Ti Ti Ti Ti Ti Ti Ti Ti Ti Ti Ti Ti Ti Ti Ti Ti Ti Ti Ti Ti Ti Ti Ti", "substrate_atoms": 60, "positions_from_the_learned_potential_A": [[-4.74, 2.82, 6.54], [-6.63, 4.54, 6.75], [-4.73, 2.26, 9.01], [-6.63, 0.55, 9.23], [-4.73, 4.04, 12.05], [-6.62, 2.34, 12.32], [-4.73, 0.05, 14.55], [-6.62, 1.75, 14.82], [-4.73, 2.82, 17.51], [-6.62, 4.52, 17.77], [-4.73, 2.23, 20.0], [-6.62, 0.53, 20.27], [-4.73, 4.04, 22.96], [-6.62, 2.34, 23.23], [-4.73, 0.05, 25.45], [-6.62, 1.75, 25.72], [-4.76, 3.29, 28.12], [-6.63, 0.26, 28.71], [-4.78, 2.65, 31.11], [-6.39, 0.94, 31.85], [-0.95, 2.82, 6.54], [-2.84, 4.54, 6.75], [-0.95, 2.26, 9.01], [-2.84, 0.55, 9.23], [-0.95, 4.04, 12.05], [-2.84, 2.34, 12.32], [-0.95, 0.05, 14.55], [-2.84, 1.75, 14.82], [-0.95, 2.82, 17.51], [-2.84, 4.52, 17.77], [-0.95, 2.23, 20.0], [-2.84, 0.53, 20.27], [-0.95, 4.04, 22.96], [-2.84, 2.34, 23.23], [-0.95, 0.05, 25.45], [-2.84, 1.75, 25.72], [-0.91, 3.3, 28.06], [-2.86, 0.19, 28.71], [-1.08, 2.33, 30.74], [-2.89, 1.19, 32.12], [-8.52, 2.82, 6.54], [-10.41, 4.54, 6.75], [-8.52, 2.26, 9.01], [-10.41, 0.55, 9.23], [-8.52, 4.04, 12.05], [-10.41, 2.34, 12.32], [-8.52, 0.05, 14.55], [-10.41, 1.75, 14.82], [-8.52, 2.82, 17.51], [-10.41, 4.52, 17.77], [-8.52, 2.23, 20.0], [-10.41, 0.53, 20.27], [-8.52, 4.04, 22.96], [-10.41, 2.34, 23.23], [-8.52, 0.05, 25.45], [-10.41, 1.75, 25.72], [-8.5, 3.33, 28.03], [-10.37, 0.19, 28.76], [-8.29, 2.45, 31.41], [-11.08, 1.03, 32.31], [-5.24, 1.22, 44.66], [-3.82, 3.5, 43.67], [-3.82, 1.22, 42.18], [-2.39, 3.51, 41.14], [-5.24, 1.22, 39.57], [-3.82, 3.5, 38.56], [-3.86, 1.21, 37.0], [-2.4, 3.49, 35.91], [-5.21, 1.16, 34.47], [-3.74, 3.52, 33.32], [-8.08, 1.22, 44.66], [-6.65, 3.5, 43.67], [-6.66, 1.22, 42.18], [-5.23, 3.51, 41.14], [-8.07, 1.22, 39.57], [-6.65, 3.5, 38.56], [-6.69, 1.21, 36.92], [-5.27, 3.47, 35.83], [-8.09, 1.2, 34.11], [-6.6, 3.42, 33.12], [-10.92, 1.22, 44.66], [-9.49, 3.5, 43.67], [-9.5, 1.22, 42.18], [-8.07, 3.51, 41.14], [-10.91, 1.22, 39.57], [-9.49, 3.5, 38.56], [-9.48, 1.22, 37.05], [-8.15, 3.46, 35.68], [-10.84, 1.36, 34.73], [-9.65, 3.46, 33.22], [-2.4, 1.22, 44.66], [-0.98, 3.5, 43.67], [-0.98, 1.22, 42.18], [-10.91, 3.51, 41.14], [-2.4, 1.22, 39.57], [-0.98, 3.5, 38.56], [-0.98, 1.23, 37.09], [-10.96, 3.6, 35.91], [-2.27, 1.22, 34.57], [-1.07, 3.36, 33.09]], "relaxed_positions_A": [[-4.74, 2.82, 6.54], [-6.63, 4.54, 6.75], [-4.73, 2.26, 9.01], [-6.63, 0.55, 9.23], [-4.73, 4.04, 12.05], [-6.62, 2.34, 12.32], [-4.73, 0.05, 14.55], [-6.62, 1.75, 14.82], [-4.73, 2.82, 17.51], [-6.62, 4.52, 17.77], [-4.73, 2.23, 20.0], [-6.62, 0.53, 20.27], [-4.73, 4.04, 22.96], [-6.62, 2.34, 23.23], [-4.73, 0.05, 25.45], [-6.62, 1.75, 25.72], [-4.74, 3.28, 27.98], [-6.59, 0.26, 28.65], [-4.85, 2.6, 31.16], [-6.59, 0.95, 31.86], [-0.95, 2.82, 6.54], [-2.84, 4.54, 6.75], [-0.95, 2.26, 9.01], [-2.84, 0.55, 9.23], [-0.95, 4.04, 12.05], [-2.84, 2.34, 12.32], [-0.95, 0.05, 14.55], [-2.84, 1.75, 14.82], [-0.95, 2.82, 17.51], [-2.84, 4.52, 17.77], [-0.95, 2.23, 20.0], [-2.84, 0.53, 20.27], [-0.95, 4.04, 22.96], [-2.84, 2.34, 23.23], [-0.95, 0.05, 25.45], [-2.84, 1.75, 25.72], [-0.89, 3.28, 27.99], [-2.85, 0.15, 28.62], [-1.13, 2.34, 30.71], [-2.88, 1.15, 32.08], [-8.52, 2.82, 6.54], [-10.41, 4.54, 6.75], [-8.52, 2.26, 9.01], [-10.41, 0.55, 9.23], [-8.52, 4.04, 12.05], [-10.41, 2.34, 12.32], [-8.52, 0.05, 14.55], [-10.41, 1.75, 14.82], [-8.52, 2.82, 17.51], [-10.41, 4.52, 17.77], [-8.52, 2.23, 20.0], [-10.41, 0.53, 20.27], [-8.52, 4.04, 22.96], [-10.41, 2.34, 23.23], [-8.52, 0.05, 25.45], [-10.41, 1.75, 25.72], [-8.47, 3.28, 28.15], [-10.37, 0.18, 28.73], [-8.34, 2.59, 31.24], [-11.03, 1.03, 32.24], [-5.26, 1.22, 44.69], [-3.83, 3.5, 43.7], [-3.84, 1.22, 42.21], [-2.41, 3.51, 41.16], [-5.25, 1.22, 39.6], [-3.83, 3.5, 38.59], [-3.86, 1.22, 37.03], [-2.39, 3.52, 35.84], [-5.25, 1.2, 34.48], [-3.75, 3.51, 33.3], [-8.1, 1.22, 44.69], [-6.67, 3.5, 43.7], [-6.68, 1.22, 42.21], [-5.25, 3.51, 41.16], [-8.09, 1.22, 39.6], [-6.67, 3.5, 38.59], [-6.66, 1.21, 37.0], [-5.26, 3.49, 35.68], [-8.05, 1.22, 34.37], [-6.65, 3.39, 33.11], [-10.94, 1.22, 44.69], [-9.51, 3.5, 43.7], [-9.51, 1.22, 42.21], [-8.09, 3.51, 41.16], [-10.93, 1.22, 39.6], [-9.51, 3.5, 38.59], [-9.48, 1.2, 37.07], [-8.11, 3.5, 35.66], [-10.85, 1.36, 34.69], [-9.64, 3.45, 33.22], [-2.42, 1.22, 44.69], [-0.99, 3.5, 43.7], [-1.0, 1.22, 42.21], [-10.93, 3.51, 41.16], [-2.41, 1.22, 39.6], [-0.99, 3.5, 38.59], [-0.98, 1.22, 37.06], [-10.95, 3.6, 35.82], [-2.33, 1.25, 34.56], [-1.06, 3.35, 33.04]], "largest_force_eV_per_A": 0.074}, "notes_on_the_results": {"warnings": ["The joined cell has rearranged, moving an atom of Ge in GeSe by 1.3 Å, and another search could end elsewhere.", "The calculated cell of GeSe differs in shape from its measured one by over 5%, so the fit and the strains may not be the real crystal's."]}, "run_times": ["structure search with the learned potential PET-MAD and D3 (100 atoms): 182 s on 16 vCPUs (AMD EPYC).", "r²SCAN+rVV10 potentials and edges of a bulk crystal in our DFT code (8 atoms): 7 s on 16 vCPUs (AMD EPYC).", "HSE06 band edges of a bulk crystal in our DFT code (8 atoms): 10 s on 16 vCPUs (AMD EPYC).", "r²SCAN+rVV10 relaxation of a slab in our DFT code, 3 runs (40 to 100 atoms): 63 to 630 s each on 16 vCPUs (AMD EPYC, Intel Xeon).", "r²SCAN+rVV10 single point of a slab in our DFT code (100 atoms): 286 s on 60 vCPUs (Intel Xeon).", "r²SCAN+rVV10 single point of a slab in our DFT code, 2 runs (40 to 60 atoms): 23 to 144 s each on 16 vCPUs (AMD EPYC)."]}